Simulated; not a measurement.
{"material": "amorphous In₁₉Se₈₁", "nominal_atomic_percent": {"In": 19.0, "Se": 81.0}, "how_its_cells_were_made": "A learned potential (a NEP) cooled 6 melts of about 100 atoms (starting temperature 1200 K) at 0.7 K/ps, under 0.3 GPa, and another, PET-MAD, annealed them. VASP, in r²SCAN+rVV10 without spin, then relaxed each glass's atoms and volume at 0 K. The melts were cooled under a load, which was chosen to bring six trial glasses near their measured densities. So fast a quench leaves more disorder than a real glass has, and the composition may really crystallise or unmix.", "cell": "Number 5 of 6. One cell's values scatter about the glass's.", "atoms_in_the_cell": {"In": 20, "Se": 83}, "structure": {"method": "A learned potential's quench, last relaxed in r²SCAN+rVV10 by our DFT code.", "cubic_cell_side_angstrom": 14.433, "positions_angstrom": {"In": [[3.24, 2.56, 8.55], [12.59, 3.94, 11.33], [5.83, 4.38, 6.59], [11.73, 0.32, 9.62], [7.64, 9.0, 13.4], [2.68, 3.55, 4.39], [9.15, 11.84, 0.96], [9.58, 12.53, 11.71], [9.96, 5.99, 12.65], [1.02, 9.71, 5.78], [14.11, 5.54, 4.02], [9.31, 10.95, 5.12], [1.25, 6.3, 7.17], [10.89, 10.81, 8.73], [1.18, 1.93, 11.82], [8.24, 13.14, 8.39], [9.09, 4.42, 8.8], [9.89, 8.24, 2.08], [8.08, 7.81, 7.31], [4.26, 8.25, 7.18]], "Se": [[9.91, 3.76, 11.26], [1.11, 1.1, 4.49], [4.35, 6.91, 14.35], [7.38, 8.69, 2.85], [12.03, 12.35, 10.7], [8.08, 1.97, 14.4], [13.12, 8.29, 11.02], [9.09, 0.4, 10.21], [11.59, 5.51, 7.63], [7.47, 1.81, 4.85], [1.58, 13.64, 3.01], [2.62, 13.0, 12.27], [1.95, 8.81, 8.21], [7.08, 2.64, 8.29], [1.53, 0.89, 9.43], [10.38, 2.16, 7.71], [13.5, 11.39, 6.19], [13.27, 0.32, 7.44], [12.92, 1.39, 11.71], [14.22, 10.27, 2.71], [1.74, 10.87, 1.53], [10.59, 13.98, 0.12], [4.18, 2.25, 6.16], [8.23, 5.44, 6.21], [2.8, 5.17, 9.15], [6.91, 11.89, 4.73], [5.05, 6.59, 12.15], [9.88, 10.34, 13.29], [2.09, 8.96, 12.34], [10.67, 10.85, 2.93], [8.41, 10.94, 9.82], [1.66, 5.03, 2.43], [3.9, 13.68, 3.14], [5.89, 13.52, 7.36], [4.76, 5.52, 4.37], [14.32, 9.7, 12.53], [4.97, 6.0, 8.57], [1.92, 11.54, 10.52], [6.8, 10.26, 1.2], [7.49, 13.27, 2.9], [0.59, 3.98, 6.01], [12.76, 13.49, 0.87], [4.62, 2.78, 2.33], [10.6, 6.72, 4.11], [5.79, 8.75, 11.59], [4.55, 0.65, 1.37], [3.39, 9.75, 2.78], [6.95, 3.29, 12.82], [2.05, 7.48, 14.25], [10.25, 8.97, 6.55], [9.52, 3.35, 1.25], [8.17, 6.78, 9.78], [3.65, 11.73, 8.92], [10.32, 12.74, 6.86], [6.32, 9.65, 7.11], [6.09, 11.83, 12.43], [4.72, 13.85, 9.4], [4.12, 11.88, 13.7], [10.27, 7.65, 10.65], [12.55, 13.93, 3.17], [6.76, 3.37, 3.24], [11.57, 2.96, 0.18], [12.26, 5.11, 13.8], [8.99, 0.48, 3.71], [4.64, 3.47, 13.28], [1.33, 4.37, 14.18], [13.07, 9.28, 8.9], [11.95, 8.5, 0.42], [0.08, 12.83, 7.76], [0.95, 4.58, 11.74], [7.53, 13.44, 13.4], [5.43, 2.33, 9.98], [11.52, 3.58, 6.24], [3.12, 7.03, 5.17], [0.57, 2.19, 0.07], [11.81, 5.11, 2.92], [3.83, 1.45, 12.37], [13.42, 1.65, 3.54], [13.37, 5.15, 9.1], [8.37, 6.73, 0.07], [13.87, 7.58, 5.67], [3.25, 10.75, 4.88], [13.64, 8.1, 1.98]]}}, "density": {"method": "The volume that VASP's r²SCAN+rVV10 gave after the learned potential's quench.", "known_error": "It was about 4% under the measured density in 32 chalcogenide glasses and films.", "g_per_cm3": 4.89}, "thermal_conductivity": {"method": "Calculated by the harmonic theory of Allen and Feldman, in r²SCAN+rVV10 without spin, by our plane-wave PAW DFT code. That relaxed the cell's atoms again at its volume, to 0.003 eV/Å, and found its force constants by perturbation theory, at 300 eV and Γ. They were interpolated to 4×4×4 wavevectors. The long-ranged forces of the Born charges are left out in this cell, where the filled and empty levels at that k-point, which may be a defect's, lie within 0.5 eV, and the levels there are smeared by 0.05 eV. A mode's diffusivity sums its couplings to the others by the heat flux, and we gave that sum's delta function a Gaussian's standard deviation of 0.34 meV, which is four spacings of the lower half of the modes. The modes have Bose–Einstein statistics, and the structure is frozen at every temperature. Anharmonicity, the long free paths of sound waves, any electrons' heat and a film's interfaces are left out.", "known_error": "It usually reads low, and it failed its check on changes. For about 35 chalcogenide glasses and films at room temperature, it gave a median of about 0.75 of the measured value, and 0.6 to 1.15 for eight in ten. Most bulk selenides read about 0.7, as did Ge₂Sb₂Te₅, the best-measured film, while one laboratory's films and two Te-rich glasses mostly read high. It followed the changes among bulk Ge–Ga–Se glasses, but among like tellurides it did worse than assuming none. Other temperatures are unchecked, and many such glasses soften or crystallise below 600 K.", "at_300_k_w_per_m_k": 0.152, "along_x_y_and_z_at_300_k_w_per_m_k": [0.16, 0.151, 0.144], "by_temperature_w_per_m_k": {"100 K": 0.139, "150 K": 0.146, "200 K": 0.149, "250 K": 0.151, "300 K": 0.152, "400 K": 0.152, "500 K": 0.153, "600 K": 0.153}}, "run_times": ["r²SCAN+rVV10 relaxation, perturbation theory and Allen–Feldman sums in our DFT code (103 atoms): 1,103 s on 16 vCPUs (AMD EPYC)."]}